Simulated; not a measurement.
{"step": "Rh(acac)3* → Rh(acac)2* + acac*", "covered_by": "Zn*, 25 in the cell, or 15.9 a nm²", "abbreviations": {"acac": "acetylacetonate, C5H7O2"}, "face": "Rh(111)", "about": "Part of a network of reactions for the thermal atomic layer deposition of Rh on itself. The slab was cut from the crystal at rev-vdW-DF2's lattice (a = 3.811 Å), and is 6.6 Å thick, with its lowest 50% of atoms held. In rev-vdW-DF2's tests of this slab with Cl, CO and an adatom, a finer k-mesh than the energies' moved an energy of adsorption by up to 0.01 eV (0.6%), a wider cell (where the site was the same) by 0.04 eV (2.1%), and more held layers by 0.06 eV (3.0%), where the percentages are of those energies' mean size. The clean slab has no moment in rev-vdW-DF2, but r²SCAN+rVV10 has a magnetic state that is 3 meV an atom lower, which isn't used.", "method": "Plane-wave PAW DFT in our DFT code. rev-vdW-DF2 made the structures and vibrations, from starts that learned potentials proposed, and r²SCAN+rVV10, optB88-vdW and RPBE are single points on those structures. optB88-vdW is close kin to rev-vdW-DF2, so their agreement shows little. RPBE has no dispersion, so it binds large fragments too weakly, to the slab and to each other. A star marks what is adsorbed. Energies are electronic, with no zero-point energy unless they say so. PET-MAD ran with D3 dispersion. The slab is Rh100, with its lowest 50 atoms held, in a cell of 1.57 nm² by 30 Å, with a dipole correction. Its k-mesh is 2×2 shifted for structures and 3×3 for energies, which are extrapolated from a Gaussian smearing of 0.2 eV. Each energy had a search for lower electronic states. rev-vdW-DF2's also tested for a magnet, and the other methods have spin only where it found one. In a bond or a structure the slab's atoms are marked (s) and the layer's (l), and z is from the slab's highest atom under the layer alone. Atoms count as bonded within 1.22 times the sum of their covalent radii plus 0.1 Å, and hollows of different stacking aren't told apart. Wavenumbers are with the slab held still, so by the reduced mass the stretch of a bond to one of its atoms is too low, by up to about half where that atom is much the lighter. The layer is held still too, so the stretch of a heavy atom's bond to one of its light atoms can be several times too low. The layer serves as the surface. Its atoms stay near their places in the lowest arrangement found in which all touch the slab, and none of the slab's moves by over about 1.8 Å. Each energy is taken against that layer alone. Whatever the equation names is added to the whole layer. Whether such a layer would form, or last at a process's temperature, isn't tested here. Each reactant and product is at its lowest found, in a cell of its own with the whole layer. But Rh(acac)3* was sought by landing the free molecule, so a lower form may lie behind a barrier. A path may pass through such a form, and the values still count from the given one.", "the_layer_alone_in_rev-vdW-DF2": {"copies_by_their_bonds": {"Zn to 3 Rh": 25}, "contacts_of_bonding_length_between_copies": {"Zn–Zn": 75}}, "search": "The learned potential PET-MAD began 32 scans, and refined the lowest. DFT tried 2 of its lowest paths, and a lower one may exist. Moves between sites are taken to be faster than the step.", "known_errors": ["Against 15 barriers of small molecules on Ru, Rh, Ir and NiAl, derived from measurements (three are those of functionals that match molecular beams, one of them RPBE), the mean absolute error was 0.41 eV (46% of the mean size) in rev-vdW-DF2, 0.50 (55%) in r²SCAN+rVV10, 0.35 (39%) in optB88-vdW and 0.16 (18%) in RPBE. On average rev-vdW-DF2 put the 7 from the gas 0.56 eV (77%) too low, the 5 splittings on the surface 0.29 eV (31%) too low and the 3 recombinations 0.28 eV (22%) too high. In rev-vdW-DF2, 29 differences between them of over 0.2 eV (0.87 on average) were 58% off, and 86% had the right sign. So rev-vdW-DF2 missed our pass mark (0.2 eV and 25%, with differences under 50% off and 85% right in sign). RPBE met it. Trends between faces are barely tested. No measured case had a halogen, a precursor or a large ligand, or was on Mo or a silicide.", "In all 26 whole reactions that were checked against tabulated enthalpies (of metal halides, carbonyls and RuO₄), all four methods put the way from the gaseous precursor to the film too far uphill, by a mean 1.6 to 1.9 eV a molecule (47% to 57% of the mean size). Their spread doesn't show this error, and how it's shared among the steps is unknown.", "That check is of clean faces. Among spectators only two values were checked, water's binding among O on Ru and CO's barrier to burning among O on Rh (with 0.44 of a layer, against the measured 0.5), and the mean absolute error was 0.18 eV (20% of the mean size) in rev-vdW-DF2, 0.33 (37%) in r²SCAN+rVV10, 0.18 (21%) in optB88-vdW and 0.27 (30%) in RPBE. These are too few for a pass.", "A lower arrangement may exist. A fragment that is no step's reactant has seldom had such a start.", "Of 161 random states and tops on covered faces, a search twice as long from another seed found one lower by over 0.1 eV for 29 (18%), by 1.12 eV at most, and only a higher one for 25. It found one for 1 of the 2 that had none.", "In 14 random cases with no spin in the narrower cells, VASP's r²SCAN+rVV10 gave the saddles' heights over their two ends within 0.008 eV of this program's on average (1.0% of their mean size), and 0.04 eV at worst."], "outcome": "The top is a saddle that was converged on DFT's forces, with a negative curvature along its mode. DFT relaxations from its two sides gave the structures before and after it. Those could stop at 0.05 eV/Å, so either may be a shelf and no true minimum. It's the highest point of a path of several stages, not all of which DFT followed. The reactants are still whole on both sides of this saddle, so it only changes how they're bound. ", "top_above_the_reactants_eV": {"covered": {"rev-vdW-DF2": 1.07, "r²SCAN+rVV10": 0.96, "optB88-vdW": 0.92, "RPBE": 2.01, "range": "1.09 eV, 88% of their mean size (0.15 eV without RPBE)"}}, "top_above_the_free_molecule_eV": {"covered": {"rev-vdW-DF2": 0.57, "r²SCAN+rVV10": 0.3, "optB88-vdW": 0.2, "RPBE": 2.3, "range": "2.10 eV, 249% of their mean size (0.37 eV without RPBE)", "signs": "agree"}}, "rates": {"about": "By transition-state theory, at kT/h over the highest in free energy of the top and the two sides, with no tunnelling, diffusion or count of equivalent paths. Where two fragments meet, a constant is per site, and is to be multiplied by both coverages. The adsorbate's atoms vibrate harmonically on a rigid slab, with imaginary modes and those under 50 cm⁻¹ raised to that, which understates the entropy of what is loosely bound. They leave out the layer's own vibrations and the entropy of its arrangements. The products apart have no energy here, so no rise to them is counted.", "°C": [200, 300, 400], "forward": {"rev-vdW-DF2_zero_point_change_to_the_top_eV": -0.06, "rev-vdW-DF2_prefactor_over_the_top_at_300_°C_per_s": "7.8e+11", "log10_rate_constant_per_s": {"rev-vdW-DF2": [1.1, 3.0, 4.4], "r²SCAN+rVV10": [2.3, 4.0, 5.2], "optB88-vdW": [2.8, 4.4, 5.5], "RPBE": [-8.9, -5.3, -2.7], "range": [11.7, 9.7, 8.2], "range_without_RPBE": [1.7, 1.4, 1.1]}}, "from_the_gas": {"about": "Of an ideal gas that is trapped at every collision, and then either leaves or takes this step, on 15 sites a nm².", "collisions_per_site_and_s_at_10_Pa": [4000.0, 3700.0, 3400.0], "log10_chance_per_collision": {"rev-vdW-DF2": [-12.8, -11.7, -10.8], "r²SCAN+rVV10": [-10.0, -9.3, -8.8], "optB88-vdW": [-9.0, -8.5, -8.1], "RPBE": [-31.3, -26.9, -23.8], "range": [22.3, 18.4, 15.7], "range_without_RPBE": [3.8, 3.2, 2.7]}}}, "in_rev-vdW-DF2": {"apart": {"Rh(acac)3*": "no bond to the slab"}, "along_the_path": {"before": {"eV_against_the_top_on_the_structures_mesh": -1.04, "parting_Rh1–O15_Å": 2.0, "bonded": "no bond to the slab"}, "top": {"eV_against_the_top_on_the_structures_mesh": 0.0, "parting_Rh1–O15_Å": 2.04, "bonded": "O to 1 Zn"}, "after": {"eV_against_the_top_on_the_structures_mesh": -1.25, "parting_Rh1–O15_Å": 2.09, "bonded": "Rh to 2 Zn; O to 2 Zn"}}, "at_the_top": {"bonds_to_the_slab_Å": {"O7–Zn(l)": [2.19]}, "own_bonds_Å": {"C2–C6": 1.5, "C6–O7": 1.29, "C6–C8": 1.4, "C8–C10": 1.4, "C10–C11": 1.51, "Rh1–O15": 2.04, "C10–O15": 1.28, "C16–C20": 1.5, "Rh1–O21": 2.02, "C20–O21": 1.28, "C20–C22": 1.41, "C22–C24": 1.39, "C24–C25": 1.51, "Rh1–O29": 1.99, "C24–O29": 1.28, "C30–C34": 1.51, "Rh1–O35": 2.01, "C34–O35": 1.28, "C34–C36": 1.4, "C36–C38": 1.4, "C38–C39": 1.51, "Rh1–O43": 2.02, "C38–O43": 1.28}, "bader_charge_e": -0.31, "bader_charges_e": {"Rh1": 1.3, "C2": -0.01, "C6": 0.76, "O7": -1.15, "C8": -0.05, "C10": 0.77, "C11": 0.02, "O15": -1.07, "C16": 0.01, "C20": 0.76, "O21": -1.06, "C22": -0.04, "C24": 0.71, "C25": 0.03, "O29": -1.0, "C30": 0.01, "C34": 0.73, "O35": -1.06, "C36": -0.06, "C38": 0.75, "C39": 0.02, "O43": -1.05}, "work_function_eV": {"the_layer_alone": 4.65, "with_it": 3.58}, "wavenumbers_cm-1": "72i 24 32 35 40 46 54 58 64 70 75 77 86 94 108 117 125 130 139 154 162 167 168 185 194 203 224 232 247 253 257 261 277 297 316 325 393 422 427 435 445 448 526 529 537 546 616 621 628 645 647 654 677 686 737 762 766 911 919 922 924 932 940 979 994 995 998 1005 1009 1010 1010 1012 1013 1013 1015 1180 1185 1192 1244 1248 1259 1316 1333 1337 1341 1343 1346 1369 1389 1394 1404 1408 1410 1417 1419 1419 1420 1421 1425 1427 1444 1451 1504 1510 1520 1525 1530 1535 2872 2916 2932 2936 2952 2959 2979 2988 2997 3007 3009 3015 3028 3036 3040 3047 3048 3054 3086 3101 3112"}}, "notes": ["Rh(acac)3* is bound differently on the clean face (C to 1 Rh (×5); O to 1 Rh (×3)), so the two faces' values are of unlike states.", "Rh(acac)3* is taken as it lands from the gas, with no full bond from its Rh to the slab. A form with one may be much lower, and may be the one in which it lands on another face.", "The clean face's top is no saddle.", "In RPBE the reactant lies above the free molecule at this structure, so barriers and rates from that state mean little there."], "doubts": ["Some of these results are doubtful; see the notes after them."], "notes_on_the_results": {"doubts": ["The clean face's top has a moment, but r²SCAN+rVV10 would make the whole slab a magnet. So that method ran without spin, and its energy includes rev-vdW-DF2's change with spin, of -0.07 eV."]}, "run_times": ["a search for a fragment's layers with the learned potential PET-MAD (133 atoms): 1,267 s on 16 vCPUs (AMD EPYC).", "anneals by molecular dynamics, and relaxations with a learned potential, and not DFT (125 atoms): 46 s on one shared H100.", "relaxations with a learned potential, and not DFT (125 atoms): 1 s on one shared H100.", "rev-vdW-DF2 relaxation of a slab in our DFT code, 2 runs (125 atoms): 81 to 326 s each on 16 vCPUs (AMD EPYC, Intel Xeon).", "rev-vdW-DF2 single point on a slab in our DFT code, with a search for lower electronic states, 2 runs (125 atoms): 62 to 1,371 s each on 16 vCPUs (AMD EPYC, Intel Xeon).", "a search for a fragment's poses with the learned potential PET-MAD (168 atoms): 1,834 s on 16 vCPUs (Intel Xeon).", "a search for a step's saddles with the learned potential PET-MAD (168 atoms): 5,321 s on 16 vCPUs (Intel Xeon).", "a run of our DFT code that needed more memory, 10 runs (125 to 168 atoms): 527 to 4,315 s each on 16 vCPUs (Intel Xeon).", "rev-vdW-DF2 search for a saddle and its ends in our DFT code, with the learned potential PET-MAD choosing the steps (168 atoms): 23,272 s on 32 vCPUs (AMD EPYC).", "rev-vdW-DF2 single point on a slab in our DFT code, with a search for lower electronic states, 2 runs (125 to 168 atoms): 512 to 539 s each on 32 vCPUs (AMD EPYC).", "r²SCAN+rVV10 single point on a slab in our DFT code, with a search for lower electronic states, 2 runs (125 to 168 atoms): 687 to 890 s each on 16 vCPUs (Intel Xeon).", "optB88-vdW single point on a slab in our DFT code, with a search for lower electronic states, 2 runs (125 to 168 atoms): 181 to 644 s each on 16 vCPUs (Intel Xeon).", "RPBE single point on a slab in our DFT code, with a search for lower electronic states, 2 runs (125 to 168 atoms): 91 to 637 s each on 16 vCPUs (AMD EPYC, Intel Xeon).", "rev-vdW-DF2 force constants of an adsorbate by finite differences in our DFT code, 8 runs (168 atoms): 1,728 to 3,137 s each on 32 vCPUs (AMD EPYC, Intel Xeon)."]}